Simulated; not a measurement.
{"formula": "Zr5Ga3", "space_group": "P6_3/mcm", "property": "electric field gradients and quadrupole couplings", "method": {"name": "r²SCAN", "program": "dft", "known_error": "In our tests on 74 crystals, none a known magnet or with a U, 83 quadrupole couplings lay typically 10% from the measured ones, but small ones can be far off, and in four salts with nearly degenerate d orbitals Fe's Mössbauer splittings were mostly 1.6 to 3 times too large."}, "notes": ["The gradients are for atoms at rest. Vzz is the tensor's principal value of largest size. A coupling is the size of eQVzz/h, for the isotope's tabulated quadrupole moment Q (Stone, IAEA, INDC(NDS)-0833, 2021). A site's number counts its element's sites in the structure's order.", "The gradients are those of the magnetic state, whose order, uneven filling of the orbitals or slight distortion can give a site a gradient or an asymmetry that the structure's symmetry forbids. Where it makes a site's atoms differ, the largest is given. An NQR line leaves out the hyperfine field of that order, which would split it."], "caution": "Some of these results are doubtful; see the notes after them.", "structure": {"cell": {"a": 8.091, "c": 5.768}, "sites": [["Zr", "4d", "1/3", "2/3", 0], ["Zr", "6g", 0.2429, 0, 0.25], ["Ga", "6g", 0.6079, 0, 0.25]], "relaxed_in": "r²SCAN", "starting_structure": "a calculated one from the Materials Project"}, "values": {"sites": {"Zr1": {"Vzz_1e21_V_per_m2": 1.31, "asymmetry": 0.0, "isotope": "91Zr", "quadrupole_coupling_size_MHz": 5.59, "highest_NQR_line_MHz": 1.68}, "Zr2": {"Vzz_1e21_V_per_m2": -6.8, "asymmetry": 0.1, "isotope": "91Zr", "quadrupole_coupling_size_MHz": 28.9, "highest_NQR_line_MHz": 8.66}, "Ga": {"Vzz_1e21_V_per_m2": 5.39, "asymmetry": 0.1, "Vzz_axis": "along c", "isotope": "69Ga", "quadrupole_coupling_size_MHz": 22.3, "highest_NQR_line_MHz": 11.2}}}, "ground_state": {"method": "r²SCAN", "program": "dft", "energy_above_hull_meV_per_atom": 4, "magnetic_order": "ferromagnetic"}, "notes_on_the_results": {"notes": ["By Löwdin's projections, Ga's p orbital along the axis of Vzz holds 0.85 electrons, and the two across it 0.93 each on average. These counts move charge from anions to cations, so they compare only between sites with like neighbours, and to about 0.03 electron. In our tests an imbalance of under 0.2 electron followed the gradient poorly.", "At Zr1 and Zr2, a coarser mesh of k-points may change the gradient by up to a quarter, or by 0.04 × 10²¹ V/m² where it is small.", "The remaining notes are on the crystal's structure and ground state.", "Learned potentials relaxed some other structures of this formula and put them higher, and DFT didn't calculate them, so one may still be lower.", "DFT often gives a metal weak moments that the real one lacks, so this one's may not be real."]}, "run_times": {"this_property": ["r²SCAN single point with electric field gradients, 2 runs (16 atoms, spin-polarised): 26 s (324 k-points) and 38 s (704 k-points) on 16 vCPUs (AMD EPYC).", "r²SCAN single point (16 atoms, 324 k-points, spin-polarised): 24 s on 16 vCPUs (AMD EPYC).", "Together these used 23 vCPU-minutes."]}}